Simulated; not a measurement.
{"material": "amorphous As₁₀Te₇₈Se₁₂", "family": "selector and phase-change alloys", "design": {"base": "Te", "second": "As", "second_percent": 10, "third": "Se", "third_percent": 12, "fourth": null, "fourth_percent": 0}, "nominal_atomic_percent": {"As": 10.0, "Se": 12.0, "Te": 78.0}, "method": "One cell of this glass. A learned potential (a NEP) made a melt of about 100 atoms at 1400 K. The DFT code then cooled it on r²SCAN+rVV10's own forces, from 1200 to 300 K at 14 K/ps under 0.3 GPa, at Γ, with large-core PAW datasets, a cutoff of 300 eV, a smearing of 0.15 eV, steps of 10 fs and a loose convergence of the electrons. It then relaxed the atoms and the volume at 0 K, with its usual datasets. One cell's values scatter about the glass's. The load was chosen to bring six trial glasses near their measured densities when a learned potential cooled them. So fast a quench leaves more disorder than a real glass has, and the composition may really crystallise or unmix. The DFT code calculated the cells in r²SCAN+rVV10 at Γ, without spin. A cell counts as relaxed if no force is over 0.15 eV/Å. A learned potential proposes how the ions follow a strain or a field, and directions in which it slides are pinned. That can leave one cell's modulus a fifth too high. The moduli are Voigt's averages, an upper bound. Neighbours are counted within 0.4 Å of the sum of their covalent radii but not across four-membered rings, and their means are over the atoms. The mean bond length averages each kind of bond's median. The formation energy is from the elements' crystals, in the same build and at the same cutoff but on their own k-meshes, with no correction. The electrons' responses are plain r²SCAN's. ε∞ and the Born charges are by perturbation theory, on a shifted 2×2×2 mesh. The spectrum is the DFT code's, of independent electrons on a 2×2×2 mesh, with the empty bands raised by HSE06's shift. Tauc's line is fitted where α is 100,000 to 400,000 per cm. The index is at 1550 nm, from that spectrum alone. The index leaves out the defects' absorption, below the Tauc gap or under 0.25 eV in r²SCAN. From that cut up to the foot of the range of Tauc's fit, or to 0.2 eV above the cut if that is higher, ε₂ is capped by a curve of Tauc's form, (1 − cut/E)², which is scaled to meet the spectrum there, so that ε₂ falls to zero with no step. That shape is a choice. The cut, and the share of ε₂ that the cap keeps, are the whole glass's. A nearly gapless cell's index can be a fifth from the others'. In plain r²SCAN this cell's gap is 0.60 eV at Γ, but 0.43 eV on the spectrum's mesh, so a gap at Γ overstates its band gap.", "check_against_measurements": "None of these values has been checked against measurements.", "atoms_in_the_cell": {"As": 10, "Se": 12, "Te": 78}, "density_g_per_cm3": 5.556, "youngs_modulus_gpa": null, "mean_coordination": 2.28, "mean_bond_length_angstrom": 2.734, "formation_energy_ev_per_atom": 0.103, "static_dielectric_constant": 32.648, "refractive_index": 4.555, "tauc_gap_ev": 0.65, "bulk_modulus_gpa": null, "shear_modulus_gpa": null, "electronic_dielectric_constant": 17.757, "hse06_gap_between_levels_at_gamma_ev": 0.867, "failures": [], "structure_relaxed_by_dft": {"cubic_cell_side_angstrom": 15.156, "positions_angstrom": {"As": [[12.388, 14.309, 9.706], [9.102, 14.831, 11.771], [2.6, 7.858, 4.174], [6.031, 8.464, 11.29], [7.482, 2.63, 14.41], [4.904, 1.153, 8.754], [2.743, 12.995, 4.137], [9.412, 9.059, 14.905], [1.873, 6.66, 14.098], [10.671, 4.473, 3.725]], "Se": [[15.122, 2.918, 8.807], [3.19, 6.393, 8.287], [12.303, 2.726, 3.42], [12.745, 12.287, 8.425], [6.812, 0.395, 0.077], [1.793, 10.907, 3.349], [1.474, 14.974, 6.918], [9.329, 9.131, 5.276], [14.25, 12.418, 4.786], [0.326, 5.84, 6.441], [10.42, 7.508, 1.402], [11.434, 5.64, 5.73]], "Te": [[14.161, 10.825, 11.322], [5.114, 3.257, 13.162], [9.396, 12.273, 1.96], [3.315, 3.494, 6.787], [14.306, 9.084, 1.694], [13.722, 6.472, 4.762], [3.957, 9.563, 2.724], [7.546, 10.281, 1.195], [0.938, 6.985, 2.183], [4.387, 5.889, 3.976], [10.615, 1.891, 12.044], [10.367, 0.019, 8.247], [13.771, 7.143, 14.227], [2.889, 1.281, 10.474], [6.214, 14.024, 8.935], [0.133, 0.538, 0.652], [9.173, 6.454, 10.792], [0.051, 6.617, 10.415], [6.795, 9.422, 4.829], [1.266, 12.414, 10.309], [6.407, 7.465, 2.805], [4.2, 12.129, 6.184], [14.865, 3.157, 15.01], [4.895, 7.702, 6.798], [14.026, 14.914, 5.669], [13.657, 14.564, 13.7], [10.225, 11.657, 5.08], [8.25, 1.098, 3.346], [1.12, 11.84, 7.579], [0.452, 10.937, 13.644], [14.485, 1.484, 12.097], [4.763, 13.29, 2.476], [11.152, 10.976, 14.871], [4.294, 5.901, 14.967], [2.09, 5.354, 11.79], [11.091, 2.728, 8.505], [5.469, 11.9, 13.747], [2.041, 1.339, 3.223], [2.531, 15.035, 13.922], [7.502, 4.476, 1.184], [5.945, 2.799, 3.363], [7.367, 10.701, 11.978], [2.869, 12.902, 0.428], [9.857, 9.183, 10.28], [9.01, 2.985, 5.205], [0.587, 9.133, 7.453], [2.666, 9.197, 13.655], [5.637, 9.781, 8.575], [3.725, 9.513, 10.642], [4.694, 5.251, 10.087], [14.088, 4.379, 2.482], [7.315, 15.015, 6.579], [13.452, 2.698, 6.923], [6.743, 4.348, 8.227], [11.073, 13.054, 11.652], [6.28, 1.249, 11.565], [14.007, 12.647, 2.286], [11.352, 4.548, 14.761], [1.299, 3.691, 4.741], [0.329, 0.386, 9.566], [11.886, 7.739, 8.819], [8.841, 5.668, 14.143], [10.259, 11.839, 7.945], [11.842, 8.819, 3.014], [11.226, 14.662, 4.984], [12.026, 8.943, 12.861], [3.762, 0.778, 6.278], [13.025, 9.314, 6.909], [4.002, 2.23, 1.489], [8.663, 6.331, 8.026], [13.325, 5.413, 12.051], [4.474, 13.849, 12.012], [11.821, 14.431, 2.249], [8.827, 14.142, 14.337], [8.409, 3.229, 10.499], [6.76, 12.591, 5.179], [5.861, 7.995, 14.03], [10.565, 1.89, 14.84]]}}, "notes_on_the_results": {"why_null": "Values of youngs_modulus_gpa, bulk_modulus_gpa and shear_modulus_gpa that aren't known to be sound are left out."}, "run_times": ["melt and quench on a learned NEP in LAMMPS, and an anneal on PET-MAD-S 1.6, of which only 4 hot melts are used here, 6 runs (100 atoms): 815 to 1,705 s each on 4 vCPUs (AMD EPYC, Intel Xeon).", "r²SCAN+rVV10 dynamics in the DFT code, for one of a quench's four stages, 16 runs (100 atoms): 169 to 260 s each on one H100.", "r²SCAN+rVV10 relaxation, 4 runs (100 atoms): 219 to 594 s each on 8 vCPUs (Intel Xeon).", "r²SCAN optical spectrum and HSE06 levels in the DFT code, 4 runs (100 atoms): 185 to 195 s each on 16 vCPUs (AMD EPYC, Intel Xeon).", "r²SCAN+rVV10 elastic constants in the DFT code, with the ions' moves proposed by the learned potential PET-MAD-S 1.6, 4 runs (100 atoms): 253 to 515 s each on 16 vCPUs (AMD EPYC, Intel Xeon).", "r²SCAN response to a field in the DFT code, 2 runs (100 atoms): 25 to 34 s each on one H100.", "r²SCAN+rVV10 force constants in the DFT code, along moves proposed by the learned potential PET-MAD-S 1.6, 2 runs (100 atoms): 380 to 382 s each on 16 vCPUs (Intel Xeon)."]}